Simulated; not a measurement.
{"defect": "one of the stack's own Ge–Ge bonds", "passivant": "H and F", "place": "1.1 Å into the Ge from interface 1, Ge(001) under GeO₂", "stack": "GeO₂ on Ge(001)", "series": ["the passivants of one bond (at Ge89–Ge96, one of the stack's own Ge–Ge bonds) in a stack of GeO₂ on Ge(001), by the passivant"], "model": "The clean cell has 193 atoms and is 11.4 × 11.4 Å in the plane. It repeats 18 Å of Ge and 11 Å of amorphous GeO₂, with no vacuum. In the plane the Ge has r²SCAN's lattice constant (a = 5.677 Å). The film is one small, fully bonded network of about 3.6 g/cm³, which stands in for the glass. The channel's atoms with one, two and three bonds to O number 4, 4 and 0 at interface 1, and 1, 4 and 3 at interface 2. The cell is one of 48 networks that were annealed by switching bonds under a model of springs, with six H atoms on chosen sorts of site. The learned potential PET-MAD relaxed the lowest, and r²SCAN chose among eight for a low energy, a clean gap, a small field in the channel and a usual density. The cell was aged until 47 anneals and pushes with PET-MAD proposed nothing that r²SCAN put 0.01 eV lower. r²SCAN then relaxed its atoms and its period. A real interface has many local structures, and this is only one.", "method": "Plane-wave PAW DFT in our DFT code, with waves that fade out about a cutoff of 510 eV and end at 561, the one k-point (¼, ¼, ¼) and 0.01 eV of Gaussian smearing. The meta-GGA r²SCAN and the screened hybrid HSE06 each relaxed all the atoms, at a fixed lattice. The learned potential PET-MAD, which knows no charge, relaxed 44 starts of the bare defect and 54 with the passivant, and proposed their forms. Rough neutral single points, and then the relaxed states' orbitals, suggested which charges could be stable with the Fermi level between about -1.6 and 1.6 eV on HSE06's scale below. No charge past ±4 was tried, nor past ±2 in a cell that differs from the clean one only by an O atom or an added H. r²SCAN relaxed the likeliest forms, and any that were built by rule, with the charge +2, +1 or 0 when bare and 0 with the passivant. In each charge that the bare defect or the passivated one held, it also relaxed any new form among the lowest two that another learned potential found from those forms and 32 or more distortions. For the bare and the passivated defect that search had two rounds, whose starts and forms are counted together, repeats included. The second had more and other distortions, and handed up to twice as many forms to r²SCAN. HSE06 relaxed the lowest of them, and further starts. Each charge's lowest state was then solved again with a free spin and a search for lower electronic states. A charge counts only if it stays at the defect, and its periodic images are removed by this study's own solution of Komsa and Pasquarello's model for layered dielectrics. The single points are only of the charges that HSE06 holds. So small a cell can't show a shallow level. A layer's band edges are calculated apart, in the same functional on a k-mesh, and lined up by the potential at its inner atoms. They are the bulk material's, and lack a thin layer's confinement, though a monolayer's are those of the lone sheet. A crystal's have r²SCAN's shift from spin–orbit coupling, which nothing else has, and a glass's lie in the tails of its bands. No energy has vibrations or temperature.", "known_errors": "Against 10 measured activation energies of H₂'s reaction with dangling bonds and of the H's loss, with zero-point terms, HSE06 was 0.35 eV off on average (16% of their size). That missed our marks, but beat predicting no change between like cases. The others' mean misses were: HISS 0.36 eV (17%), r²SCAN 0.39 eV (18%). At the Si and Ge of a channel, its barriers counted from H₂ in the gas were on average 0.33 eV too low (21%), and its energies to free an H atom 0.48 eV too high (18%). Some of the measured barriers count from H₂ dissolved in the oxide, which could move that first error by 0.1 eV (6%) either way. Those are all in Si, SiGe, SiC or SiO₂, and no other material's, passivant's or step's energy was checked. r²SCAN's anharmonic X–H stretches were on average 2.6% from 12 measured ones, some of them on free surfaces. That failed our check, as it did no better between like cases than predicting no change. Against 10 measured levels of dangling bonds at Si and SiC under SiO₂, HSE06 was 0.58 eV off on average (28% of the gap). That failed our check, as it did no better between like cases than predicting no change. On Si its +1/0 levels were on average 0.31 eV too low (28%), and its 0/−1 levels 0.13 eV too high (12%). On SiC those of a C adatom over a second-layer C, which may not be the measured centre, were 2.01 eV too high (62%). Against 46 measured levels of main-group defects in bulk crystals, placed in the middle of such stacks' channels, HSE06 gave a value for 43, and was 0.13 eV off on average (7% of the gap). That missed our marks, but beat predicting no change between like cases. Against 24 measured levels of transition metals placed likewise, HSE06 was 0.18 eV off on average (13% of the gap). That passed our check. Against 9 measured levels in insulators, which are less surely assigned, HSE06 gave a value for 7, and was 0.54 eV off on average (8% of the insulator's calculated gap), mostly too low. That missed our marks, but beat predicting no change between like cases. Against 36 measured valence offsets at insulators, HSE06 was 0.73 eV off on average (36% of their size), mostly too low. That missed our marks, but beat predicting no change between like cases. HSE06's isotropic hyperfine couplings were a median of 22% from 9 measured ones. That missed our marks, but beat predicting no change between like cases. This stack's HSE06 barrier for holes from Ge into amorphous GeO₂, as a mean over its interfaces, is 0.64 eV (16%) under the median of 3 laboratories' measurements, which span 0.9 eV. A 4×4 k-mesh moved r²SCAN's formation energies of seven defects by up to 0.03 eV (about 1%) in a stack on Si that is 12 Å wide, and a Si vacancy's by 0.18 eV (about 5%) in one of 11 Å. The search for forms had one round unless the method says two, and it can miss a lower one, above all in a glass. After one round, a harder search put some charge over 0.1 eV lower in r²SCAN in 18 of 70 random defects, by 0.55 eV on average (19% of those formation energies) and up to 1.3. After two, a third round did so in 8 of 50 others, by 0.47 eV on average (23% of those formation energies) and up to 1.0. A state with fewer than two unpaired electrons had our DFT code's light search for lower electronic states, and its standard one lowered none of 180 such states. In 139 defects, VASP's r²SCAN levels on the same structures differed by 0.02 eV on average (0.8% of the first layer's HSE06 gap). In 73 cases drawn at random, a wider search from another seed found a passivated form over 0.1 eV lower in r²SCAN for 21, by up to 3.44 eV (74% of its binding energy). In 69 cases, VASP's r²SCAN binding energy on the same structures differed by 0.03 eV on average (0.5%).", "notes": ["Bare: Other charges were tried only in r²SCAN, which gave none that HSE06 took up. This cell can't show a shallow level.", "With the passivant: No other charge was run, as no form had an orbital at the defect that could take one in that range. This cell can't show a shallow level."], "conventions": "Edges, levels and orbitals count from each functional's own valence edge of Ge, where that layer comes nearest to the bare defect. A built-in field makes that edge vary with depth, which moves any energy that changes the charge. A binding energy is what it takes to remove the passivant, and a reaction energy is negative where passivation gives energy off. An energy at an edge or at mid-gap has the Fermi level there in Ge, and each defect in its lowest held charge. Atoms keep their numbers in the clean stack, added ones follow those, and z runs across the layers. Each near atom is at its periodic image nearest the defect, so a bond may cross the cell's edge. An IAO charge is an atom's charge in our DFT code's intrinsic atomic orbitals.", "band_edges_eV": {"HSE06": {"Ge": {"valence": 0.0, "conduction": 0.67}, "amorphous GeO₂": {"valence": -3.55, "conduction": 1.64}}, "HISS": {"Ge": {"valence": 0.0, "conduction": 0.93}, "amorphous GeO₂": {"valence": -4.05, "conduction": 2.23}}, "TASK": {"Ge": {"valence": 0.0, "conduction": 0.73}, "amorphous GeO₂": {"valence": -3.13, "conduction": 2.1}}, "r²SCAN": {"Ge": {"valence": 0.0, "conduction": 0.26}, "amorphous GeO₂": {"valence": -2.88, "conduction": 1.06}}, "G₀W₀ from HSE06, in the bulk crystal, on HSE06's scale, with no like correction to the defect's levels": {"known_error": "G₀W₀'s edges aren't shown to be better than the hybrids'.", "Ge": {"valence": -0.51, "conduction": 0.27}}}, "binding_energy_eV": {"against a free H atom and a free F atom": {"with both in charge 0": {"HSE06": 5.77, "HISS": 5.92, "r²SCAN": 6.16}, "at the valence edge": {"HSE06": 5.77, "HISS": 5.92, "r²SCAN": 6.16}, "at mid-gap": {"HSE06": 5.77, "HISS": 5.92, "r²SCAN": 6.16}, "at the conduction edge": {"HSE06": 5.77, "HISS": 5.92, "r²SCAN": 6.16}}}, "reaction_energy_at_mid-gap_eV": {"exchanging atoms with H₂ molecules and F₂ molecules": {"HSE06": -2.73, "HISS": -3.02, "r²SCAN": -2.97}, "from HF": {"HSE06": 0.17, "HISS": 0.03, "r²SCAN": -0.15}}, "effect on the gap of Ge": {"bare, it is neutral across the gap; with the passivant, it is neutral across the gap": ["HSE06", "HISS", "r²SCAN"]}, "lowest_held_charges_as_the_Fermi_level_rises_through_that_gap": {"bare": {"HSE06": ["0"], "HISS": ["0"], "TASK": ["0"], "r²SCAN": ["0"]}, "passivated": {"HSE06": ["0"], "HISS": ["0"], "r²SCAN": ["0"]}}, "charge_transition_levels_eV": {"bare": "No deep level was found.", "passivated": "No deep level was found."}, "agreement_of_the_functionals": {"spread_of_the_binding_energy_at_mid-gap": "0.39 eV, or 7% of HSE06's binding energy", "all_give_the_reaction_with_the_elements_one_sign": true, "all_give_one_effect_on_the_gap": true}, "bare_at_mid-gap_in_HSE06": [{"charge": "0", "net_spin_moment_mu_B": 0, "atoms": [{"atom": "Ge89", "bonds_angstrom": {"O192": 1.785, "Ge86": 2.424, "Ge83": 2.46, "Ge96": 2.509}, "bond_angles_degrees": [100.8, 104.0, 106.2, 109.0, 111.3, 124.4], "iao_charge": 0.46, "iao_charge_in_the_clean_stack": 0.46}, {"atom": "Ge96", "bonds_angstrom": {"O150": 1.779, "Ge87": 2.42, "Ge88": 2.441, "Ge89": 2.509}, "bond_angles_degrees": [100.0, 106.4, 106.5, 109.4, 114.4, 119.0], "iao_charge": 0.45, "iao_charge_in_the_clean_stack": 0.45}], "distances_across_the_defect_angstrom": {"Ge89–Ge96": 2.51}, "largest_move_of_a_host_atom_angstrom": {"within 5 Å": 0.01, "beyond": 0.0}, "included_correction_for_periodic_images_eV": 0.0}], "passivated_in_HSE06": [{"charge": "0", "net_spin_moment_mu_B": 0, "atoms": [{"atom": "H194", "bonds_angstrom": {"Ge89": 1.534}, "iao_charge": -0.09}, {"atom": "F195", "bonds_angstrom": {"Ge96": 1.786}, "iao_charge": -0.55}, {"atom": "Ge89", "bonds_angstrom": {"H194": 1.534, "O192": 1.773, "Ge86": 2.407, "Ge83": 2.451}, "bond_angles_degrees": [99.1, 103.1, 104.4, 105.9, 113.4, 128.4], "iao_charge": 0.59, "iao_charge_in_the_clean_stack": 0.46}, {"atom": "Ge96", "bonds_angstrom": {"O150": 1.755, "F195": 1.786, "Ge87": 2.394, "Ge88": 2.404}, "bond_angles_degrees": [99.9, 100.4, 100.5, 105.2, 120.8, 124.5], "iao_charge": 0.91, "iao_charge_in_the_clean_stack": 0.45}], "distances_across_the_defect_angstrom": {"Ge89–Ge96": 4.42}, "new_bonds_angstrom": {"Ge89–H194": 1.53, "Ge96–F195": 1.79}, "broken_bonds_angstrom": {"Ge89–Ge96": 4.42}, "largest_move_of_a_host_atom_angstrom": {"within 5 Å": 1.12, "beyond": 0.31}, "included_correction_for_periodic_images_eV": 0.0, "near_atoms_angstrom": {"O150": [-1.11, -0.73, 1.14], "Ge96": [-1.5, -1.56, -0.36], "Ge89": [1.53, 1.64, 0.01], "O192": [0.72, 1.64, 1.59], "Ge83": [2.74, -0.19, -1.08], "Ge86": [-0.06, 2.72, -1.43], "Ge122": [-0.8, -1.45, 2.7], "Ge87": [-2.91, -0.05, -1.56], "Ge88": [0.09, -3.05, -1.39], "Ge131": [1.06, 0.86, 3.09], "O141": [2.38, -0.24, 2.75], "H194": [2.68, 2.65, 0.14], "F195": [-2.72, -2.73, 0.21], "O185": [-2.11, -2.42, 3.24], "Ge74": [4.18, 1.25, -2.57], "Ge121": [-3.83, -2.67, 2.98], "O158": [3.76, 4.01, 1.65], "O181": [-4.47, -3.76, 1.77], "Ge90": [4.48, 4.39, 0.07], "Ge81": [2.81, 5.5, -1.36], "Ge82": [-5.68, 2.64, -1.2], "Ge95": [-4.56, -4.46, 0.14], "Ge85": [-2.91, 5.63, -1.2]}}], "hydrogen's_vibrations_in_r²SCAN": {"charge": "0", "stretches_with_only_that_bond's_atoms_moving_per_cm": [{"bond": "Ge89–H194", "length_angstrom": 1.533, "with_H": {"harmonic": 2108, "anharmonic_fundamental": 2044}, "with_D": {"harmonic": 1501, "anharmonic_fundamental": 1469}}]}, "higher_forms_with_the_passivant": {"charge 0": {"r²SCAN": [{"eV_higher": 0.04, "net_spin_moment_mu_B": 0, "new_bonds_angstrom": {"Ge89–F195": 1.79, "Ge96–H194": 1.55}, "broken_bonds_angstrom": {"Ge89–Ge96": 3.71}}, {"eV_higher": 0.44, "net_spin_moment_mu_B": 0, "new_bonds_angstrom": {"Ge96–F195": 1.83, "O192–H194": 0.98}, "broken_bonds_angstrom": {"Ge89–Ge96": 3.16}}]}}, "run_times": ["r²SCAN relaxation in our DFT code, 8 runs (193 atoms): 119 to 732 s each on 16 vCPUs (AMD EPYC, Intel Xeon).", "search of the defect's forms with the learned potential PET-MAD, 4 runs (193 to 195 atoms): 108 to 234 s each on 16 vCPUs (AMD EPYC, Intel Xeon).", "r²SCAN single point with a search for lower states in our DFT code, 2 runs (193 atoms): 159 to 292 s each on 16 vCPUs (AMD EPYC, Intel Xeon).", "r²SCAN rough single points on the proposed forms in our DFT code, 7 runs (193 to 195 atoms): 49 to 204 s each on 16 vCPUs (AMD EPYC, AMD EPYC 9755).", "relaxations with a learned potential, and not DFT, 4 runs (193 to 195 atoms): 5 to 8 s each on one shared H100.", "HSE06 relaxation in our DFT code, 2 runs (193 atoms): 305 to 317 s each on 32 vCPUs (AMD EPYC, Intel Xeon).", "HSE06 single point with a search for lower states in our DFT code (193 atoms): 48 s on one H200.", "HSE06 single point with a search for lower states in our DFT code (193 atoms): 1,381 s on 32 vCPUs (AMD EPYC 9755).", "HISS single point with a search for lower states in our DFT code (193 atoms): 892 s on 32 vCPUs (AMD EPYC).", "HISS single point with a search for lower states in our DFT code (193 atoms): 60 s on one H200.", "TASK single point with a search for lower states in our DFT code, 2 runs (193 atoms): 150 to 205 s each on 16 vCPUs (AMD EPYC).", "r²SCAN relaxation in our DFT code, 9 runs (195 atoms): 13 to 20 s each on one H100.", "r²SCAN single point with a search for lower states in our DFT code (195 atoms): 14 s on one H100.", "HSE06 relaxation in our DFT code (195 atoms): 23 s on one H100.", "HSE06 single point with a search for lower states in our DFT code (195 atoms): 46 s on one H100.", "HISS single point with a search for lower states in our DFT code (195 atoms): 63 s on one H100.", "r²SCAN displacements of hydrogen in our DFT code (195 atoms): 623 s on 16 vCPUs (AMD EPYC 9755)."]}